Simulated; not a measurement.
{"formula": "Li5Au5Ge2", "space_group": "R-3m", "property": "relaxed structure and formation energy", "method": {"name": "r²SCAN", "program": "dft", "known_error": "On alloys and other crystals with few anions or none in our tests, it missed measured formation enthalpies by 0.05 eV per atom and volumes by 1.5% on average. Its competing phases and elements may have used any of our builds. Put on one zero, their energies agreed within 0.13 meV per atom in nine of ten, but about one magnetic run in fifty ended in another state."}, "notes": ["A learned potential took the relaxation's first steps, and DFT finished it. No distortion of lower symmetry was looked for, except any that an order of spins or orbitals brings, so the crystal may be unstable against one.", "The values with spin–orbit coupling rest on a further run, with no atom moved. All the others leave it out.", "The hull is built from a list of measured and predicted phases of these elements, in the same method. Most of those were relaxed by a learned potential and then loosely by DFT, which in a few left the potential's cell as it was.", "In our tests the cohesive energies of 22 transition metals missed by 0.4 eV per atom on average, and a compound carries its elements' errors in proportion.", "The states at the Fermi level are averaged over about 0.1 eV.", "A label such as Li1 counts that element's sites, in the structure's order.", "The formation energy is relative to bcc Li, fcc Au and diamond Ge.", "Our list of phases has no other structure of this formula, so none was compared."], "structure": {"cell": {"a": 4.425, "c": 35.105}, "sites": [["Li", "3a", 0, 0, 0], ["Li", "6c", 0, 0, 0.1965], ["Li", "6c", 0, 0, 0.2767], ["Au", "3b", 0, 0, 0.5], ["Au", "6c", 0, 0, 0.0975], ["Au", "6c", 0, 0, 0.353], ["Ge", "6c", 0, 0, 0.4279]], "relaxed_in": "r²SCAN", "before_relaxation": {"source": "a calculated one from the Alexandria database", "space_group": "R-3m", "cell": {"a": 4.481, "c": 35.419}, "sites": [["Li", "3a", 0, 0, 0], ["Li", "6c", 0, 0, 0.1957], ["Li", "6c", 0, 0, 0.2768], ["Au", "3b", 0, 0, 0.5], ["Au", "6c", 0, 0, 0.0971], ["Au", "6c", 0, 0, 0.3537], ["Ge", "6c", 0, 0, 0.4279]]}}, "values": {"formation_energy_eV_per_atom": -0.453, "energy_above_hull_meV_per_atom": 4, "cohesive_energy_eV_per_atom": 3.18, "band_gap_eV": 0.0, "states_at_fermi_level_per_eV_per_atom": 0.28, "unenhanced_sommerfeld_coefficient_mJ_per_K2_per_mol_of_atoms": 0.65, "density_g_per_cm3": 9.75, "volume_Å3_per_atom": 16.54, "magnetic_order": "none", "formation_energy_with_spin_orbit_eV_per_atom": -0.453, "band_gap_with_spin_orbit_eV": 0.0, "states_at_fermi_level_with_spin_orbit_per_eV_per_atom": 0.28, "dimensions_of_bonding": 3, "is_polar": false, "nearest_neighbours_Å": {"Au–Ge": 2.53, "Li–Au": 2.65}, "neighbours": {"Li1": "8 Au (6 at 2.65 and 2 at 3.42 Å) and 6 Li at 3.24 Å", "Li2": "7 Au (3 at 2.76, 3 at 2.90 and 1 at 3.48 Å), 4 Li (1 at 2.82 and 3 at 3.30 Å) and 3 Ge at 2.95 Å", "Li3": "7 Au (1 at 2.68, 3 at 2.87 and 3 at 2.93 Å), 4 Li (1 at 2.82 and 3 at 3.24 Å) and 3 Ge at 2.88 Å", "Au1": "2 Ge at 2.53 Å and 6 Li at 2.76 Å", "Au2": "3 Ge at 2.56 Å and 8 Li (6 at 2.90 to 2.93 and 2 at 3.42 to 3.48 Å)", "Au3": "1 Ge at 2.63 Å, 7 Li (3 at 2.65, 1 at 2.68 and 3 at 2.87 Å) and 3 Au at 2.90 Å", "Ge": "5 Au (1 at 2.53, 3 at 2.56 and 1 at 2.63 Å) and 6 Li (3 at 2.88 and 3 at 2.95 Å)"}, "lowest_mixture_of_other_formulas": [{"formula": "Li3Au5", "space_group": "Cmmm", "share_of_atoms": 0.4, "formation_energy_eV_per_atom": -0.457, "structure_is_from": "OQMD"}, {"formula": "Li2AuGe", "space_group": "F-43m", "share_of_atoms": 0.4, "formation_energy_eV_per_atom": -0.497, "structure_is_from": "the Materials Project"}, {"formula": "LiAuGe", "space_group": "Imm2", "share_of_atoms": 0.2, "formation_energy_eV_per_atom": -0.378, "structure_is_by_analogy": true}], "energy_above_that_mixture_meV_per_atom": 4}, "notes_on_the_results": {"notes": ["The relaxed crystal is itself among the listed phases, one from Alexandria.", "No lower state came from starting with parallel spins."]}, "run_times": {"relaxation_and_ground_state": ["The learned potential PET-MAD, first guess at the structure, which DFT may not use (12 atoms): 9 s on 4 vCPUs (Intel Xeon).", "r²SCAN single point, 5 runs (12 atoms): from 12 s (169 k-points, light settings) to 40 s (578 k-points) on 4 vCPUs (Intel Xeon), summing to 2.0 min.", "r²SCAN relaxation (12 atoms, 242 k-points, 5 steps): 6 s on 16 vCPUs (AMD EPYC).", "r²SCAN single point with band energies (12 atoms, 338 k-points, bands at 150 k-points): 16 s on 16 vCPUs (Intel Xeon).", "r²SCAN single point with density of states (12 atoms, 100 k-points, 800-point k-mesh for the density of states): 12 s on 16 vCPUs (Intel Xeon).", "r²SCAN+SOC single point with density of states (12 atoms, 100 k-points, 800-point k-mesh for the density of states): 18 s on 16 vCPUs (Intel Xeon).", "Together these used 23 vCPU-minutes."]}}